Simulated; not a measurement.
{"formula": "PdZn3Al12", "space_group": "P4/mmm", "property": "orbital make-up of the electronic states", "method": {"name": "r²SCAN, with Löwdin's projections of the states", "program": "our DFT code", "known_error": "In our tests on 61 crystals, our DFT code and VASP agreed within 0.05 eV on a centre and 1 point on a share nine times in ten, but another choice of orbitals often changes a share by 10 to 60% of itself, and typically moves a centre by 0.1 eV, or by 0.3 for an early metal's d and 0.7 for a metal's p."}, "notes": ["Our DFT code projects the states on free atoms' orbitals, made orthogonal by Löwdin's method, and our own script averages over energy, so counts and shares are approximate.", "A shell's centre is the mean energy of the middle 80% of its filled states, over all its element's atoms, and its marks are the means around their 10% and 90% points. Its count includes its share of the bonds, so a formally empty shell has one too.", "In our tests against measurement (in arXiv:1505.05245 and arXiv:2007.11150), r²SCAN put the d states of Zn and Cd 1.6 to 3.2 eV too high.", "Energies are from the Fermi level, and states are counted down to −12 eV, or −17 for Zn 3d and Al 3p. A shell may have gaps between its marks, so its centre is a mean and needn't be a level. Weight in a distant band can pull a mark far out, and the centre too.", "Densities of states are of both spins, and are converged to about 5%, except beside narrow peaks and in dips. Those at the Fermi level are averaged over about 0.1 eV, so beside a steep edge they take in its tail."], "caution": "Some of these results are doubtful; see the notes after them.", "values": {"filled_shells": {"Pd 4d": {"electrons_per_atom": 9.3, "centre_eV": -4.31, "lower_mark_eV": -5.9, "upper_mark_eV": -2.3}, "Zn 3d": {"electrons_per_atom": 9.9, "centre_eV": -7.97, "lower_mark_eV": -8.2, "upper_mark_eV": -7.5}, "Al 3p": {"electrons_per_atom": 2.3, "centre_eV": -4.61, "lower_mark_eV": -9.0, "upper_mark_eV": -1.0}}, "states_at_the_fermi_level_per_eV_per_atom": 0.34, "mean_states_per_eV_per_atom_in_ranges_from_the_fermi_level": {"−1.5 to 0 eV": 0.33, "−0.3 to 0 eV": 0.33, "0 to 0.3 eV": 0.37, "0 to 1.5 eV": 0.37}, "shares_at_the_fermi_level_percent": {"Al 3p": 52, "Pd 4d": 4, "Zn 3d": 1, "the rest": 43}, "states_at_the_fermi_level_per_eV_per_atom_of_its_element": {"Pd 4d": 0.22, "Zn 3d": 0.018, "Al 3p": 0.24}}, "structure": {"cell": {"a": 3.972, "c": 15.751}, "sites": [["Pd", "1a", 0, 0, 0], ["Zn", "1b", 0, 0, 0.5], ["Zn", "2g", 0, 0, 0.2505], ["Al", "1c", 0.5, 0.5, 0], ["Al", "1d", 0.5, 0.5, 0.5], ["Al", "2h", 0.5, 0.5, 0.2473], ["Al", "4i", 0, 0.5, 0.1216], ["Al", "4i", 0, 0.5, 0.3752]], "relaxed_in": "r²SCAN", "starting_structure": "a calculated one from the Alexandria database"}, "ground_state": {"method": "r²SCAN", "program": "our DFT code", "energy_above_hull_meV_per_atom": 68, "magnetic_order": "none"}, "notes_on_the_results": {"notes": ["Within 1.5 eV of the Fermi level the density of states, per eV and atom and averaged over about 0.1 eV, is highest (0.41) at +1.20 eV. Within 1.5 eV of the Fermi level it is lowest (0.30) at −0.45 eV.", "The rest of the states lies in shells that aren't named, such as most elements' outer s, or in no orbital, as between the atoms. At the Fermi level it is so large that the named shells are a poor description. Most metals' empty p shells aren't projected on, so their neighbours' counts and shares take in part of that weight."]}, "run_times": {"this_property": ["Our DFT code, r²SCAN single point with density of states (16 atoms, 243 k-points, 1,445-point k-mesh for the density of states): 19 s on 16 vCPUs (AMD EPYC)."]}}